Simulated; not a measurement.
{"subject": "Diffusion of one Rh adatom at a close-packed step of Ni(100)", "series": ["Adatoms at a close-packed step of Ni(100), in which the adatom changes", "Rh adatoms at a close-packed step of metals' fcc (100) faces, in which the substrate's metal changes"], "substrate": "The cell has Ni₈₀ and one adatom, in 10.05 × 11.51 Å at 84°, and is 23.3 Å high. It was cut from the fcc crystal (a = 3.554 Å in RPBE), with close-packed rows along x, and its lowest 40 atoms are held. The slab is the vicinal (9 1 1) face, whose straight steps have no kinks and lie only four or five rows apart. In RPBE the slab's moments of over 0.3 μB are all parallel. The clean slab was relaxed in each semilocal method, also from one random shake, which found nothing lower by over 0.02 eV. No other reconstruction was tried, whatever the real face does.", "method": {"RPBE": "Plane-wave PAW in the DFT code, with a cutoff of 420 eV (the middle of a smooth one), 3 × 3 k-points centred on Γ, Gaussian smearing of 0.15 eV extrapolated to zero, and a dipole correction. Spin is collinear, with a free moment. Each site and saddle is converged to 0.03 eV/Å on DFT's own forces, and each saddle's DFT curvature along its path is negative or nearly zero, unless a doubt says otherwise. Forces had an SCF tolerance of 1e-6 eV an atom, which is looser than the default. Each energy had the default, and the program's search for lower electronic states. In a magnetic slab that search keeps the order of the slab's moments.", "r²SCAN+rVV10": "Converged in the same way at its own lattice constant (-2.5%), with a cutoff of 510 eV. Its points began at RPBE's, and it had no search of its own for other sites or paths.", "search": "The learned potential PET-OMat-S v1.0.0, corrected to this case's 34 RPBE points, proposed the structures. From 18 unlike places it found 4 sites and traced 6 paths between sites, and 1 exchange with one surface atom, of which DFT followed the lowest if it came within about 0.6 eV of the hops. Every energy here is DFT's, but which sites a saddle joins, and the stability of each point in other directions, rest on that corrected potential.", "left_out": "The energies have no zero-point or thermal part, and no spin–orbit coupling. The cell is neutral, and the surface has no defects but those named."}, "known_errors": ["Against 5 measured barriers along steps, r²SCAN+rVV10's median error is 35% (0.27 eV), and against 10 measured Ehrlich–Schwoebel barriers it is 0.15 eV (120% of their mean size), with 0.68 eV the worst. PBEsol's are 39% and 136%, and RPBE's 30% and 98%. Always guessing the median measured value would err by 18% and 0.05 eV (44%), so both miss our marks. It was noticed afterwards that one measured descent probably counts from a trap at the step's brink. Counted so, r²SCAN+rVV10's median error falls to 0.10 eV (85%), which still misses. Real steps have kinks, at which descent can be easier. On flat faces, mostly of metals, r²SCAN+rVV10's barriers have a median error of 26% against 87 measurements, which misses our mark of 20%.", "Against 26 measured adsorption energies of metal atoms, nearly all on metals, r²SCAN+rVV10's median error is 26% (0.53 eV; always guessing the measured median gives 15%), and it binds too strongly in 21. That misses our mark of 10%.", "A harder search from other starts, begun on another potential, was made for 7 random cases of this sort (1 slower one had not ended, and may do worse). It changed none of 27 barriers by over 0.03 eV, and 1 more had a value in only one of the searches. Rearranged structures are only met by chance, and it met one over 0.1 eV below the usual search's lowest in none of those cases.", "In 4 random cases at steps, one more layer with a finer k-mesh and more vacuum changed barriers by a mean of 0.02 eV (4% of their mean size) and at most 0.05 eV, and adsorption energies by a mean of 0.01 eV (1% or less of their mean size) and at most 0.01 eV. It changed one case's Ehrlich–Schwoebel barriers by more, from +0.09 to -0.06 eV by a hop, and from -0.07 to -0.16 by exchange. Wider terraces weren't tried. "], "meanings": "An adsorption energy is from the clean slab and the free atom, and is negative where the atom binds. The terrace's hop runs along the step, between the first and second rows behind the edge's own. A barrier for descending counts from the lowest site at the brink, or from the terrace's if the brink has none. An Ehrlich–Schwoebel barrier is the descent's saddle less that of the terrace's hop. In an exchange the adatom takes the place of an atom of the edge, and pushes it out to the step's foot. Exchange on the terrace and along the foot isn't covered, though on some (100) faces it is the terrace's easier move.", "energies_eV": {"barrier for hopping on the terrace": {"RPBE": 0.851, "r²SCAN+rVV10": 0.927}, "barrier for hopping along the step's foot": {"RPBE": 0.445, "r²SCAN+rVV10": 0.559}, "barrier for descending by a hop": {"RPBE": 1.224, "r²SCAN+rVV10": 1.518}, "Ehrlich–Schwoebel barrier, by a hop": {"RPBE": 0.373, "r²SCAN+rVV10": 0.693}, "barrier for descending by exchange": {"RPBE": 0.756, "r²SCAN+rVV10": 0.823}, "Ehrlich–Schwoebel barrier, by exchange": {"RPBE": -0.096, "r²SCAN+rVV10": -0.002}, "energy at the step's foot, from the terrace": {"RPBE": -0.365, "r²SCAN+rVV10": -0.375}, "adsorption energy at the step's foot": {"RPBE": -4.617, "r²SCAN+rVV10": -5.363}}, "rates_per_second": {"about": "At 25, 100, 250 and 400 °C, for crossing one copy of that saddle from the site that its barrier counts from, by transition-state theory with no tunnelling or recrossing. Every method takes RPBE's prefactors, which treat the adatom alone, on a held slab, as a quantum harmonic oscillator. The prefactors haven't been checked against measurements, and an error of 0.1 eV in a barrier changes a rate 49-fold at 25 °C and 5.6-fold at 400 °C.", "hopping on the terrace": {"prefactor": "2.9e12, 2.9e12, 2.9e12, 2.9e12 (from vibrations of 3.3, 3.3 and 5.0 THz at the site, and 3.6 and 5.3 THz across the saddle)", "RPBE": "1.2e-2, 9.4e0, 1.9e4, 1.2e6", "r²SCAN+rVV10": "6.3e-4, 8.9e-1, 3.4e3, 3.4e5"}, "hopping along the step's foot": {"prefactor": "3.4e12, 3.4e12, 3.4e12, 3.4e12 (from vibrations of 3.1, 3.7 and 4.8 THz at the site, and 3.1 and 5.1 THz across the saddle)", "RPBE": "1.0e5, 3.3e6, 1.8e8, 1.6e9", "r²SCAN+rVV10": "1.2e3, 9.6e4, 1.4e7, 2.2e8"}, "descending by a hop": {"prefactor": "3.1e12, 3.0e12, 3.0e12, 3.0e12 (from vibrations of 3.2, 3.3 and 5.1 THz at the site, and 3.4 and 5.3 THz across the saddle)", "RPBE": "6.2e-9, 9.0e-5, 4.9e0, 2.1e3", "r²SCAN+rVV10": "6.7e-14, 9.6e-9, 7.2e-3, 1.3e1"}, "descending by exchange": {"prefactor": "2.9e12, 2.9e12, 2.9e12, 2.9e12 (assumed to be that for hopping on the terrace, so these rates may be tenfold off or more)", "RPBE": "4.9e-1, 1.8e2, 1.5e5, 6.4e6", "r²SCAN+rVV10": "3.6e-2, 2.3e1, 3.5e4, 2.0e6"}}, "sites_and_saddles_in_RPBE": {"terrace site": {"nearest_neighbours_A": "4 Ni at 2.42", "distance_beyond_the_edge's_row_A": -3.71, "height_over_the_edge's_row_A": 1.71, "most_displaced_atom_of_the_slab": "Ni, by 0.08 Å", "adatom's_Bader_charge_e": -0.19, "adatom's_Hirshfeld_moment_muB_along_the_top_layer's": 1.17, "change_in_the_work_function_eV": -0.24, "atoms_around_the_adatom_A": "Rh 0.00 0.00 0.00; Ni 1.29 1.51 -1.38; Ni -1.29 1.51 -1.38; Ni -1.29 -1.04 -1.77; Ni 1.29 -1.04 -1.77; Ni 0.00 0.50 -3.31; Ni 0.00 -1.97 -3.71"}, "saddle on the terrace": {"energy_over_the_terrace_site_eV": 0.851, "nearest_neighbours_A": "2 Ni at 2.29", "distance_beyond_the_edge's_row_A": -3.71, "height_over_the_edge's_row_A": 1.83, "most_displaced_atom_of_the_slab": "Ni, by 0.16 Å", "adatom's_Bader_charge_e": -0.12, "adatom's_Hirshfeld_moment_muB_along_the_top_layer's": 1.27, "change_in_the_work_function_eV": -0.25, "adatom's_rough_share_of_the_motion_along_the_path": 0.92, "atoms_around_the_adatom_A": "Rh 0.00 0.00 0.00; Ni 0.00 1.66 -1.58; Ni 0.00 -1.11 -2.01; Ni 2.48 1.48 -1.52; Ni -2.48 -0.97 -1.89; Ni -2.49 1.49 -1.53; Ni 2.48 -0.98 -1.90; Ni 1.26 0.52 -3.45; Ni -1.26 0.52 -3.45"}, "site at the brink": {"energy_over_the_terrace_site_eV": 0.0, "nearest_neighbours_A": "4 Ni at 2.43", "distance_beyond_the_edge's_row_A": -1.19, "height_over_the_edge's_row_A": 1.69, "most_displaced_atom_of_the_slab": "Ni, by 0.09 Å", "adatom's_Bader_charge_e": -0.21, "adatom's_Hirshfeld_moment_muB_along_the_top_layer's": 1.12, "change_in_the_work_function_eV": -0.23, "atoms_around_the_adatom_A": "Rh 0.00 0.00 0.00; Ni -1.29 1.45 -1.45; Ni 1.30 1.45 -1.45; Ni 1.29 -1.05 -1.77; Ni -1.29 -1.05 -1.77; Ni 0.00 0.48 -3.32; Ni 0.00 3.01 -2.88"}, "saddle of the descent by a hop": {"energy_over_the_terrace_site_eV": 1.224, "nearest_neighbours_A": "2 Ni at 2.29", "distance_beyond_the_edge's_row_A": 0.71, "height_over_the_edge's_row_A": 1.75, "most_displaced_atom_of_the_slab": "Ni, by 0.11 Å", "adatom's_Bader_charge_e": -0.1, "adatom's_Hirshfeld_moment_muB_along_the_top_layer's": 1.38, "change_in_the_work_function_eV": -0.28, "adatom's_rough_share_of_the_motion_along_the_path": 0.93, "atoms_around_the_adatom_A": "Rh 0.00 0.00 0.00; Ni 1.36 -0.43 -1.80; Ni -1.36 -0.44 -1.80; Ni 0.00 1.14 -3.17; Ni 1.26 -2.88 -2.17; Ni -1.26 -2.88 -2.17; Ni 0.00 -1.38 -3.68"}, "saddle of the descent by exchange": {"energy_over_the_terrace_site_eV": 0.755, "nearest_neighbours_A": "1 Ni at 2.33, 1 Ni at 2.35, 1 Ni at 2.40, 1 Ni at 2.65", "distance_beyond_the_edge's_row_A": -0.79, "height_over_the_edge's_row_A": 1.22, "most_displaced_atom_of_the_slab": "Ni, by 1.22 Å, with its neighbours 1 Ni at 2.31, 1 Ni at 2.35, 1 Rh at 2.35, 1 Ni at 2.58 Å", "adatom's_Bader_charge_e": -0.21, "adatom's_Hirshfeld_moment_muB_along_the_top_layer's": 1.11, "change_in_the_work_function_eV": -0.14, "adatom's_rough_share_of_the_motion_along_the_path": 0.43, "atoms_around_the_adatom_A": "Rh 0.00 0.00 0.00; Ni -0.80 -1.65 -1.44; Ni -0.77 2.12 -0.67; Ni 1.90 1.05 -1.04; Ni 1.76 -1.44 -1.35; Ni 0.51 0.04 -2.83; Ni -3.08 1.03 -1.04; Ni -1.95 0.02 -2.90; Ni 0.59 2.54 -2.54; Ni -3.25 -1.47 -1.42; Ni -1.98 2.55 -2.59; Ni 0.54 -2.47 -3.31"}, "site at the step's foot": {"energy_over_the_terrace_site_eV": -0.365, "nearest_neighbours_A": "2 Ni at 2.47, 1 Ni at 2.48, 1 Ni at 2.49, 1 Ni at 2.52", "distance_beyond_the_edge's_row_A": 2.55, "height_over_the_edge's_row_A": 0.06, "most_displaced_atom_of_the_slab": "Ni, by 0.07 Å", "adatom's_Bader_charge_e": -0.19, "adatom's_Hirshfeld_moment_muB_along_the_top_layer's": 1.09, "change_in_the_work_function_eV": -0.1, "atoms_around_the_adatom_A": "Rh 0.00 0.00 0.00; Ni 1.29 -0.95 -1.87; Ni -1.30 -0.95 -1.87; Ni 1.27 1.53 -1.48; Ni -1.28 1.53 -1.48; Ni -0.01 -2.48 -0.44; Ni -0.01 0.56 -3.44; Ni 2.51 -2.50 -0.43; Ni -2.52 -2.50 -0.43"}, "saddle along the step's foot": {"energy_over_the_terrace_site_eV": 0.08, "nearest_neighbours_A": "1 Ni at 2.36, 3 Ni at 2.50", "distance_beyond_the_edge's_row_A": 2.22, "height_over_the_edge's_row_A": 0.34, "most_displaced_atom_of_the_slab": "Ni, by 0.21 Å", "adatom's_Bader_charge_e": -0.16, "adatom's_Hirshfeld_moment_muB_along_the_top_layer's": 1.13, "change_in_the_work_function_eV": -0.09, "adatom's_rough_share_of_the_motion_along_the_path": 0.84, "atoms_around_the_adatom_A": "Rh 0.00 0.00 0.00; Ni -0.01 -0.63 -2.28; Ni 1.24 -2.07 -0.64; Ni -0.01 1.83 -1.70; Ni -1.26 -2.07 -0.64; Ni 2.50 -0.54 -2.06; Ni -2.52 -0.55 -2.06; Ni 2.49 1.91 -1.75; Ni -2.52 1.91 -1.75; Ni 1.26 0.93 -3.68; Ni -0.01 -3.10 -2.54; Ni -1.28 0.93 -3.68"}}, "clean_surface": {"work_function_eV": {"RPBE": 4.63, "r²SCAN+rVV10": 4.88}, "largest_Hirshfeld_moment_of_an_atom_muB": {"RPBE": 0.78, "r²SCAN+rVV10": 0.92}}, "free_atom": {"moment_muB": {"RPBE": 3.0, "r²SCAN+rVV10": 3.0}}, "run_times": ["r²SCAN+rVV10 relaxation of a bulk metal in the DFT code (1 atoms): 9 s on 8 vCPUs (AMD EPYC).", "r²SCAN+rVV10 relaxation of a clean slab (80 atoms): 1,338 s on 16 vCPUs (Intel Xeon).", "RPBE relaxation of a bulk metal in the DFT code (1 atoms): 8 s on 8 vCPUs (AMD EPYC).", "RPBE relaxation of a clean slab, 2 runs (80 atoms): 109 to 387 s each on 16 vCPUs (Intel Xeon 6975P-C).", "search for sites and paths on the learned potential PET-OMat-S v1.0.0 (81 atoms): 211 s on 8 vCPUs (AMD EPYC).", "RPBE single points that steer the search in the DFT code, 7 runs (81 atoms): 13 to 21 s each on one H100.", "search for sites and paths on the learned potential PET-OMat-S v1.0.0, corrected to the DFT points so far, 3 runs (81 atoms): 174 to 251 s each on 8 vCPUs (AMD EPYC, Intel Xeon).", "RPBE points that settle a minimum, and its search for lower states, in the DFT code, 3 runs (81 atoms): 31 to 39 s each on one H100.", "RPBE points that settle a saddle, and its search for lower states, in the DFT code, 4 runs (81 atoms): 34 to 62 s each on one H100.", "RPBE single point of a clean slab, with the search for lower states, in the DFT code (80 atoms): 491 s on 16 vCPUs (AMD EPYC 9755).", "RPBE states of a free atom in the DFT code (1 atoms): 13 s on 8 vCPUs (AMD EPYC).", "RPBE single points for the adatom's vibrations in the DFT code, 6 runs (81 atoms): 27 to 44 s each on one H100.", "r²SCAN+rVV10 single point of a clean slab, with the search for lower states, in the DFT code (80 atoms): 1,713 s on 16 vCPUs (Intel Xeon).", "r²SCAN+rVV10 states of a free atom in the DFT code (1 atoms): 51 s on 8 vCPUs (AMD EPYC).", "r²SCAN+rVV10 points that settle a minimum, and its search for lower states, in the DFT code, 3 runs (81 atoms): 48 to 78 s each on one H100.", "r²SCAN+rVV10 points that settle a saddle, and its search for lower states, in the DFT code, 4 runs (81 atoms): 62 to 81 s each on one H100."]}